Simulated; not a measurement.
{"formula": "NaHgScCl6", "space_group": "P-31c", "property": "electric field gradients and quadrupole couplings", "method": {"name": "r²SCAN+rVV10", "program": "dft", "known_error": "These runs use's own PAW data, which differ from the ground state's."}, "notes": ["The gradients are for atoms at rest. Vzz is the tensor's principal value of largest size. A coupling is the size of eQVzz/h, for the isotope's tabulated quadrupole moment Q (Stone, IAEA, INDC(NDS)-0833, 2021).", "Spin–orbit coupling is left out, which can move the gradients at and beside Hg. In our tests it moved some heavy elements' by next to nothing, and Bi's in Bi₂Se₃ by over half.", "We haven't compared a gradient at Hg with measurement, so the known error doesn't cover it.", "The remaining notes are on the crystal's structure and ground state.", "The gap of a halide in r²SCAN+rVV10 is typically 25 to 35% too narrow, by our tests."], "values": {"sites": {"Na": {"Vzz_1e21_V_per_m2": 0.0}, "Hg": {"Vzz_1e21_V_per_m2": 3.31, "asymmetry": 0.0, "Vzz_axis": "along c", "isotope": "201Hg", "quadrupole_coupling_size_MHz": 31.0, "highest_NQR_line_MHz": 15.5}, "Sc": {"Vzz_1e21_V_per_m2": -0.134, "asymmetry": 0.0, "isotope": "45Sc", "quadrupole_coupling_size_MHz": 0.71, "highest_NQR_line_MHz": 0.152}, "Cl": {"Vzz_1e21_V_per_m2": -8.14, "asymmetry": 0.46, "isotope": "35Cl", "quadrupole_coupling_size_MHz": 16.1, "highest_NQR_line_MHz": 8.32}}}, "structure": {"cell": {"a": 6.594, "c": 11.982}, "sites": [["Na", "2b", 0, 0, 0], ["Hg", "2c", "1/3", "2/3", 0.25], ["Sc", "2d", "2/3", "1/3", 0.25], ["Cl", "12i", 0.021, 0.3632, 0.629]], "relaxed_in": "r²SCAN+rVV10", "starting_structure": "a calculated one from the Alexandria database"}, "ground_state": {"method": "r²SCAN+rVV10", "program": "dft", "energy_above_hull_meV_per_atom": 20, "magnetic_order": "none"}, "notes_on_the_results": {"notes": ["At Na, Vzz is under 0.005 in size, and is counted as zero."]}, "run_times": {"this_property": ["r²SCAN+rVV10 single point with electric field gradients (18 atoms, 144 k-points): 30 s on 4 vCPUs (Intel Xeon)."]}}